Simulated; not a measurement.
{"formula": "Hf4GeC3", "space_group": "P6_3/mmc", "property": "optical response and colour of a metal", "method": {"name": "r²SCAN", "program": "dft", "known_error": "In our tests on 21 metals, its reflectance near 633 nm missed the measured one by 4 percentage points in the median, but by 19 to 28 in copper, TiN and AuAl₂, and in an earlier test by 38 in VN."}, "notes": ["The spectrum is that of independent particles, without local fields or spin–orbit coupling. The free electrons' damping isn't calculated, but taken as 0.1 eV. The transitions between bands are smeared by 0.1 eV, and their lifetimes, which would smooth peaks and dips, are left out.", "A reflectance is a flat surface's at normal incidence, and the colour is that of its mirror reflection in daylight. They and ε are means over polarisations. The film is free-standing and has that mean ε, and the sunlight is AM1.5G. The sphere is far smaller than the wavelength, and a value for a range is a mean over photon energy.", "The lowest plasmon is taken as the first energy at which ε₁ rises through zero with an ε₂ under 2, or under 5 if that zero is sharp. The strongest peak of energy loss can lie far higher. Over 8 eV ε₁ often grazes zero, so the plasmon can be many eV wide, and another zero could have counted. Its energy hasn't been tested against measurement."], "values": {"unscreened_plasma_energy_of_free_electrons_eV": 4.54, "least_unscreened_plasma_energy_over_polarisations_eV": 4.1, "polarisation_of_plasmon_and_onset": "across c", "lowest_plasmon_eV": 20.25, "interband_onset_eV": null, "reflectance_percent": {"450 nm": 46, "550 nm": 48, "633 nm": 51, "650 nm": 53}, "permittivity_at_633_nm": {"ε1": 0.79, "ε2": 17}, "interband_ε2": {"0.5 eV": 19, "0.75 eV": 19, "1 eV": 22, "1.25 eV": 23, "1.5 eV": 22, "2 eV": 17, "3 eV": 12, "5 eV": 8.2}, "colour_CIELAB": {"L*": 75, "a*": 1, "b*": 2, "C*": 3}, "sunlight_absorbed_by_an_opaque_piece_percent": 47, "daylight_through_a_10_nm_film_percent": 28, "width_of_hyperbolic_range_eV": 0.0, "absorption_of_a_small_sphere_in_water_um2_per_um3": {"400 to 700 nm": 16, "700 to 1350 nm": 5.5}, "mean_interband_ε2_from_800_to_2500_nm": 21}, "structure": {"cell": {"a": 3.306, "c": 23.977}, "sites": [["Hf", "4e", 0, 0, 0.162], ["Hf", "4f", "1/3", "2/3", 0.0539], ["Ge", "2c", "1/3", "2/3", 0.25], ["C", "2a", 0, 0, 0], ["C", "4f", "1/3", "2/3", 0.6135]], "relaxed_in": "r²SCAN", "starting_structure": "a guess, made by putting other elements into another crystal's structure, and relaxing or resizing it with learned potentials"}, "ground_state": {"method": "r²SCAN", "program": "dft", "energy_above_hull_meV_per_atom": 0, "magnetic_order": "none"}, "notes_on_the_results": {"notes": ["The free electrons' plasma energy is 4.54 eV (4.7 across c and 4.1 along c). The plasmon is given for light polarised across c, where the crystal conducts best. That polarisation's ε₁ first rises through zero at 0.96 eV, but with an ε₂ of 28 that is too damped to count as a plasmon. The lowest zero that is sharp, or has little loss, is the plasmon at 20.25 eV.", "Up to 8 eV, the mean ε₂ of the transitions between bands has a local peak of 23 at 1.2 eV. For light polarised across c, the ε₂ of the transitions between bands is already over 1 at 0.3 eV, the lowest energy that is looked at, so no onset is given. A clear window, in which it stays under 1 just above the plasmon, is looked for only where the plasmon lies under 5 eV.", "At 633 nm, by axis, ε is −1.8 + 17i across c and 5.9 + 18i along c. Depending on the polarisation, it reflects 53% across c and 48% along c, a contrast of 5 points.", "The absorption of a small sphere of it in water has no strong, clear peak between 0.5 and 5 eV, but rises to 47 μm² per μm³ by 5 eV. The sphere's plasmon needs ε₁ near −3.5 and a small ε₂.", "From 6.32 eV to 8 eV, the highest that is looked at, ε₁ is negative for one polarisation and positive for another, and that is the widest of several such stretches. But to count as hyperbolic it has to be larger in size than ε₂ in both, and no such range is 0.05 eV wide. Within that stretch it comes nearest at 7.36 eV, where ε is 1.0 + 6.6i across c and −0.55 + 7.2i along c."]}, "run_times": {"this_property": ["r²SCAN single point with independent-particle optics (16 atoms, 338 k-points, 242 bands, k·p interpolation between the k-points): 4.8 min on 4 vCPUs (Intel Xeon)."]}}